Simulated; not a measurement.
{"formula": "LiCo2TeO6", "space_group": "P1", "property": "refractive index and optical absorption", "method": {"name": "r²SCAN+U by independent particles, moved to HSE06's gap, without excitons, local fields, phonons or spin–orbit coupling", "program": "dft", "known_error": "We have no test on magnets, and in our tests on 54 other crystals with direct gaps over 1.2 eV, it missed the refractive index measured below the gap by 3% on average."}, "notes": ["In a magnet one shift for all transitions is crude, and those within an ion's own shell, which colour many such crystals, are missing. If p, d or f levels of Te form a band edge, spin–orbit coupling mixes them, which can brighten a weak or forbidden transition, though not one that parity forbids.", "The onsets share the error of HSE06's gap. In our tests on 44 magnetic insulators of 3d metals, HSE06 missed the measured gap, mostly an edge of absorption, by 0.7 eV on average, and was usually too wide.", "Coordinates of k are in the reciprocal axes of the conventional cell.", "The remaining notes are on the crystal's structure and ground state.", "In our tests on oxides, the gap in r²SCAN with a U missed measured ones by 0.5 eV on average, and was about as often too wide as too narrow.", "r²SCAN+U can choose the wrong magnetic order, or give one to a crystal that really has none.", "With a U, an order of the d orbitals can distort a crystal far more than it really does."], "caution": "The crystal's structure or ground state is in some doubt; see the notes after the results.", "structure": {"cell": {"a": 5.096, "b": 5.136, "c": 5.43, "alpha": 91.66, "beta": 116.43, "gamma": 119.27}, "sites": [["Li", "1a", 0, 0, 0], ["Co", "1a", 0.4428, 0.2089, 0.6623], ["Co", "1a", 0.4579, 0.7203, 0.1769], ["Te", "1a", 0.0512, 0.514, 0.5759], ["O", "1a", 0.2399, 0.8998, 0.8504], ["O", "1a", 0.2499, 0.7753, 0.3734], ["O", "1a", 0.5202, 0.6044, 0.856], ["O", "1a", 0.5919, 0.438, 0.3661], ["O", "1a", 0.9395, 0.3193, 0.8455], ["O", "1a", 0.9416, 0.1301, 0.3687]], "relaxed_in": "r²SCAN+U (U = 2.3 eV on Co)", "starting_structure": "a calculated one from the Alexandria database"}, "values": {"refractive_index_at_long_wavelengths": 2.22, "electronic_permittivity": 4.94, "refractive_index_at_589_nm": 2.64, "refractive_index_at_589_nm_by_polarisation": {"at 56° from a": 2.36, "at 37° from b": 2.44, "at 31° from c": 3.06}, "birefringence_at_long_wavelengths": 0.267, "birefringence_at_589_nm": 0.699, "abbe_number": null, "onset_of_direct_absorption_at_1_per_μm_eV": 2.25, "onset_above_band_gap_eV": 0.42, "onset_of_direct_absorption_at_10_per_μm_eV": 2.32, "direct_absorption_at_589_nm_per_μm": 0, "efficiency_of_an_ideal_solar_cell_0.5_μm_thick_by_direct_absorption_percent": 13.6}, "ground_state": {"method": "r²SCAN+U", "program": "dft", "energy_above_hull_meV_per_atom": 87, "magnetic_order": "ferrimagnetic", "kind_of_order_is_decided_in_this_method": false}, "notes_on_the_results": {"notes": ["Every transition is moved up by 1.07 eV, which makes the least direct gap 2.25 eV, as in HSE06. The band gap in HSE06 is 1.84 eV, and without a phonon or the flip of a spin nothing is absorbed between the two.", "The transition across r²SCAN+U's least direct gap, at the zone-boundary point k = (−0.5, 0.5, 0.5), is weak: its Kane energy 2|p|²/m is 0.01 eV, as a mean over polarisations. No transition at that point up to 3.0 eV higher has a mean Kane energy of 1 eV. But absorption is strong just above that gap, so the transition across the least direct gap doesn't describe the edge.", "The polarisations' onsets lie close together: their spread, from where one reaches 1 per μm to where all do, is 0.03 eV.", "Up to 9 eV, the mean ε₂, smoothed by 0.1 eV, has peaks of 5.0 at 2.5 eV, 3.1 at 4.3 eV and 2.9 at 6.0 eV.", "The mean index rises by 0.0965 from 656 to 486 nm, for an Abbe number of 17.1, which doesn't count, since the crystal absorbs at or near those wavelengths.", "Sunlight (AM1.5G) offers 18.6 mA/cm² above the band gap of 1.84 eV, of which a film 500 nm thick on a mirror, with no reflection at its front, absorbs 9.7 by direct transitions. With only the radiative loss of a perfect absorber with that gap, a film's efficiency would be 13.6%.", "The remaining notes are on the crystal's structure and ground state.", "The crystal's relaxation began in space group R3 with 10 atoms in the primitive cell, and didn't keep that symmetry.", "The crystal lies 87 meV per atom above another structure of this formula, one from our own calculations in space group P31c."]}, "run_times": {"this_property": ["HSE06 single point with band energies, 2 runs (10 atoms, 4×4×4 k-mesh, bands at 4 k-points, spin-polarised): 57 to 97 s each on 16 vCPUs (Intel Xeon).", "PBEsol+U single point, 2 runs (10 atoms, 3×3×3 k-mesh, spin-polarised): 10 to 11 s each on 4 vCPUs (Intel Xeon).", "PBEsol+U search for the lowest filling of the orbitals (10 atoms, 3×3×3 k-mesh, spin-polarised, light settings): 35 s on 4 vCPUs (Intel Xeon).", "r²SCAN+U single point with independent-particle optics (10 atoms, 392 k-points, 81 bands, k·p interpolation between the k-points, spin-polarised): 2.5 min on 16 vCPUs (Intel Xeon).", "r²SCAN+U single point with independent-particle optics (10 atoms, 392 k-points, 1 k-point for the optics, 23 empty bands, spin-polarised): 1.8 min on 16 vCPUs (AMD EPYC).", "Together these used 1.9 vCPU-hours."]}}